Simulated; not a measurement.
{"property": "XPS core-level shifts at a defect", "host": "monoclinic HfO₂", "formula": "HfO2", "space_group": "P2_1/c", "defect": "Y on a site of Hf next to an interstitial Cu", "symbol": "Y_Hf–Cu_i(+2)", "charge": 2, "series": ["Core-level shifts of Y in monoclinic HfO₂", "Core-level shifts of the host's atoms around a guest on a site of Hf next to an interstitial Cu in monoclinic HfO₂"], "method": "Every value is calculated by DFT, and not measured, in the plane-wave PAW program VASP 6.6.1. The cell has 144 sites, on a lattice from r²SCAN in our DFT code, with one mean-value k-point, a cutoff of 410 eV, a finer grid for the density than usual and the PAW files Cu, Hf_sv_GW, O and Y_sv. The start is the lowest state of this charge in an earlier search of many sites, shapes and spins, in r²SCAN and HSE06. Its relaxation is in the meta-GGA r²SCAN, as a closed shell. That state's bonds, charges and core levels are used to choose at most three atoms, within 5.5 Å of the defect. On that structure, r²SCAN, the screened hybrid HSE06 and the GGA PBEsol give each one's binding energy as the difference of two total energies (ΔSCF), without and with a whole core hole. Its electron leaves the cell, the valence electrons relax, and the atoms and the other core electrons are held. The hole has no spin, and there is no spin–orbit coupling. Such an energy holds a constant of the PAW file, so only its shift is given, from a reference in the same supercell. Our own code aligns each cell with the perfect one by its far atoms' core levels, and takes out the potential of a charged defect's images, as Kumagai and Oba's point charges (Phys. Rev. B 89, 195205) in the crystal's calculated static permittivity. Bader charges are from critic2, with the smooth valence density summed in the whole density's basins, so they can differ from all-electron ones. The warm-ups start from neutral atoms' density, which in a charged cell draws a harmless warning from VASP's mixer (BRMIX).", "definitions": "A positive shift is to a higher binding energy. It's that between two peaks of one sample, with one Fermi level, in the limit of few defects. A defect that moves the Fermi level also moves all the peaks together, which isn't counted. A charged defect's own potential is counted, with no screening by free carriers or by a nearby defect of the other sign. The initial-state part is from the Kohn–Sham core level in the ground state, and the screening part is the rest, which is negative where the electrons screen the hole better than at the reference. The final state is the one that an SCF with a closed shell reached, and there are no satellites, widths or intensities. Few atoms lie beside a dilute defect, so a shift doesn't show that its peak could be seen. A small v is a vacancy.", "lab_check": "This method missed its lab check, whose mark was a mean miss of 25%. On 36 shifts of a host's atom with one or two known bonds changed, r²SCAN's mean miss was 0.63 eV, or 56% of the measured shifts' mean size (59% in HSE06 and 52% in PBEsol). Of the 34 that were measured at 0.3 eV or more, it gave 33 the right sign and 1 almost no shift, but it gave the smaller shift of Si–H in silicon the wrong sign. All are lines of O, C, Si, Ge or As, so no metal's line was checked, and none was measured at a lone defect in a bulk crystal. They are of the same bond at a surface, at an interface or in a film, where its strain, screening and charge differ. Our shift was too large in 13 of the 14 where our defect was charged (mostly O–H), and too small in 15 of the 22 where it was neutral. On 6 shifts between two forms of a guest, mostly in heavily doped or implanted samples, r²SCAN's mean miss was 2.55 eV (89%), with every sign right. Most of that miss is from two shifts in SiO₂ between forms of opposite charge, which it made about 2.5 times too large.", "known_error": "In our tests in r²SCAN, a cell about twice as large moved 35 shifts at 16 charged defects by a mean 0.02 eV (1.5% of their mean size) and at most 0.08, and 12 shifts at 6 neutral ones by a mean 0.04 eV (6%) and at most 0.15, at a deep defect in silicon. A cutoff of 600 eV with harder PAW files for the light elements moved 20 shifts by a mean 0.01 eV (0.7%). Like atoms' core levels in the perfect cells differ by up to 0.04 eV, and mostly by under 0.01, so a shift of under 0.1 eV means little. Searching 61 defects again, with three times the random moves, found a lower state at 7 of their 183 stable charges (4%).", "lines": [{"line": "Cu 2p", "atom": "Cu1", "which": "the defect's own Cu", "neighbours_in_r²SCAN": "4 O at 1.82 to 1.84 Å and 2 Hf at 2.58 to 2.59 Å", "Bader_charge_in_r²SCAN_e": 1.13, "against": "the line of Cu_Hf(-3) in the same crystal", "no_value": {"r²SCAN": "With the core hole, the far atoms feel about half of the usual charge or less, by a rough test of ours. So unless a filled defect level is only polarised, the valence band may have given the defect much of an electron, leaving a hole spread over the cell, whose energy this cell can't give."}}, {"line": "Y 3d", "atom": "Y2", "which": "the defect's own Y", "neighbours_in_r²SCAN": "7 O at 2.16 to 2.34 Å", "Bader_charge_in_r²SCAN_e": 2.24, "against": "the line of Y_Hf(-1) in the same crystal", "shift_eV": {"r²SCAN": 0.87, "HSE06": 0.93, "PBEsol": 0.83}, "agreement_between_methods": "The three methods agree on the sign. They span 0.10 eV, or 11% of their mean size.", "parts_in_r²SCAN_eV": {"initial_state": 0.87, "screening": 0.0}, "alignment_and_images_included_in_r²SCAN_eV": 0.64, "reference_sites_in_r²SCAN": [{"neighbours": "7 O at 2.16 to 2.35 Å", "Bader_charge_e": 2.23}]}, {"line": "O 1s", "atom": "O3", "which": "the O whose bonds the defect changes most, or one of several such, which is on or near a site of its own, 1.8 Å from the nearest part of the defect", "neighbours_in_r²SCAN": "1 Cu at 1.82 Å, 2 Hf at 2.18 to 2.19 Å and 1 Y at 2.33 Å", "Bader_charge_in_r²SCAN_e": -1.17, "against": "the line of O on the same kind of site in the perfect crystal", "note": "With the hole the lowest empty level lies only 0.18 eV in r²SCAN and 0.17 eV in PBEsol above the highest filled one, at this k-point. So some charge may have fallen towards that hole, or another final state may lie close by, and this shift is less sure.", "shift_eV": {"r²SCAN": 1.09, "HSE06": 1.28, "PBEsol": 1.03}, "shift_from_the_mean_line_of_all_its_sites_eV": {"r²SCAN": 0.85, "HSE06": 1.02, "PBEsol": 0.79}, "agreement_between_methods": "The three methods agree on the sign. They span 0.25 eV, or 22% of their mean size.", "parts_in_r²SCAN_eV": {"initial_state": 1.63, "screening": -0.54}, "alignment_and_images_included_in_r²SCAN_eV": 0.41, "reference_sites_in_r²SCAN": [{"share": 0.5, "neighbours": "4 Hf at 2.14 to 2.25 Å", "Bader_charge_e": -1.36, "shift_from_the_mean_eV": 0.24}, {"is_this_atom's": true, "share": 0.5, "neighbours": "3 Hf at 2.04 to 2.14 Å", "Bader_charge_e": -1.3, "shift_from_the_mean_eV": -0.24}]}], "structure_in_r²SCAN": {"shape": "One Cu lies between the sites, with 4 O at 1.82 to 1.84 Å and 2 Hf at 2.58 to 2.59 Å. One Y lies on a 7-fold site of Hf, with 7 O at 2.16 to 2.34 Å. Those two atoms are 3.04 Å apart.", "largest_force_eV_per_Å": 0.03, "triplet_above_the_closed_shell_at_this_structure_and_k_point_eV": 1.3, "nearest_and_most_shifted_atoms": {"columns": "atom, x, y and z (Å from the defect's middle), Bader charge (e), and initial-state shift (eV; Cu 2p, Hf 4f, O 1s and Y 3d) from its own site in the perfect crystal, or for one of the defect's own atoms from its reference", "rows": ["Cu1 -0.643 1.259 -0.557 +1.13 +8.50", "Y2 0.643 -1.258 0.557 +2.24 +0.87", "O3 -0.219 -0.309 -1.384 -1.17 +1.63", "O4 -1.106 2.843 0.230 -1.17 +1.83", "O5 -0.680 0.508 1.113 -1.17 +1.54", "O6 -0.632 2.049 -2.215 -1.17 +1.78", "O7 -1.236 -2.256 0.193 -1.31 +0.07", "O8 1.326 -2.713 2.035 -1.36 +0.12", "O9 1.758 -2.771 -0.701 -1.36 +0.21", "O10 1.722 -0.051 2.198 -1.37 +0.22", "O11 2.267 0.000 -0.569 -1.36 +0.26", "Hf12 -2.589 1.450 1.123 +2.61 +0.51", "Hf13 1.316 0.992 -2.223 +2.61 +0.50", "O14 1.678 2.477 -0.696 -1.36 +0.46", "O15 -2.985 -0.011 -0.418 -1.36 +0.47", "Hf16 -1.934 3.693 -1.650 +2.66 +0.63", "O17 2.154 2.539 -3.320 -1.34 +0.64", "O18 -3.423 -0.097 2.209 -1.34 +0.67", "O19 -3.997 2.613 2.030 -1.34 +0.58"]}, "references": {"Cu_Hf(-3)": "One Cu lies 0.73 Å from a 7-fold site of Hf, with 4 O at 1.96 to 2.48 Å.", "Y_Hf(-1)": "One Y lies on a 7-fold site of Hf, with 7 O at 2.16 to 2.35 Å."}, "primitive_cell_Å": ["5.1136 0.0000 -0.0068", "0.0000 5.1816 0.0000", "-0.8647 0.0000 5.2237"], "supercell_matrix": [[-1, 2, -1], [1, 2, 1], [2, -1, -1]], "nearest_image_Å": 12.4}, "run_times": ["r²SCAN relaxation in VASP, with core levels and a triplet's single point, 3 runs (144 to 145 atoms): 803 to 3,014 s each on 16 vCPUs (AMD EPYC, Intel Xeon).", "r²SCAN relaxation of the perfect cell in VASP, with core levels (144 atoms): 401 s on 16 vCPUs (AMD EPYC).", "r²SCAN single point in VASP, and its Bader charges in critic2, 4 runs (144 to 145 atoms): 322 to 543 s each on 16 vCPUs (AMD EPYC, Intel Xeon).", "r²SCAN single points without a core hole and with each, in VASP, from a semilocal warm-up, 4 runs (144 to 145 atoms): 464 to 1,778 s each on 16 vCPUs (AMD EPYC, Intel Xeon).", "HSE06 single point without a core hole, in VASP, from a semilocal warm-up, 3 runs (144 to 145 atoms): 1,545 to 2,289 s each on 16 vCPUs (AMD EPYC, Intel Xeon).", "HSE06 single point with a core hole, in VASP, from a semilocal warm-up, 5 runs (144 to 145 atoms): 1,078 to 2,587 s each on 16 vCPUs (AMD EPYC, Intel Xeon).", "PBEsol single points without a core hole and with each, in VASP, from a semilocal warm-up, 3 runs (144 to 145 atoms): 318 to 2,130 s each on 16 vCPUs (AMD EPYC, Intel Xeon).", "PBEsol single point without a core hole, in VASP, from a semilocal warm-up (144 atoms): 178 s on 16 vCPUs (AMD EPYC)."]}